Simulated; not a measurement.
{"property": "formation energy and charge levels of a defect in a 2D semiconductor or insulator", "host": "monolayer PtS₂ (1T)", "formula": "PtS2", "defect": "O on a site of S beside a vacancy on a site of S in the same plane of atoms", "symbol": "O_S–v_S", "series": ["Atoms on a site of S, beside a vacancy on a site of S in the same plane of atoms, in monolayer PtS₂, with what is put in changing", "Monolayers with O on the site of an anion beside a vacancy on the site of an anion in the same plane of atoms, with the host changing"], "method": "Plane-wave PAW DFT in our DFT code, on a free-standing monolayer that repeats only in its plane, with no symmetry and no vibrations. r²SCAN+rVV10 made 85 rough relaxations in a cell of 36 sites at one k-point, from different sites, remade bonds, random moves and net spins, and from the lowest neutral shapes among 120 relaxations in a learned potential. The search had no starts from the learned potential PET-MAD. In 3,051 other cases its starts gave a neutral form over 0.1 eV (4% of a typical gap) below the other first starts' in 1.0%, and such a form of another defect in 2.4%. That test covered only neutral states. r²SCAN+rVV10 relaxed the lowest few at each charge in the main cell of 75 sites at Γ, and HSE06, which has no dispersion here, relaxed the lowest few of those, and each charge's shape at the next. r²SCAN+rVV10 also tried HSE06's lowest. rev-vdW-DF2 relaxed only r²SCAN+rVV10's lowest, or failing that HSE06's. Each of these three functionals has its own lattice, which is held. Forces were brought under 0.025 eV/Å. The charges from −2 to +2 were tried. The screened hybrid is a single point on HSE06's structure. It is r²SCAN with a share of exact exchange that follows the sheet's calculated screening, from 7% at short range to 100% at long range. Spin–orbit coupling is only in the values that name it, which are single points with any moment along the normal. Each listed charge's lowest state in the main cell was tested by our DFT code's search for lower electronic states. A charged cell is corrected to a lone defect by our own form of the dielectric-slab correction (after Komsa and others, Phys. Rev. X 4, 031044), with r²SCAN+rVV10's static polarisabilities and the far atoms' potentials.", "lab_check_and_known_error": "This kind missed its lab check for levels, sites and ionisation energies, and passed it for the type of doping. The levels were measured by tunnelling in Mo and W dichalcogenides on substrates, while these sheets are free, and are themselves uncertain by 0.1 to 0.35 eV. With spin–orbit shifts added, HSE06's one-electron levels missed 21 measured depths by 0.30 eV on average (14% of the gap, against a mark of 10%), mostly by being shallower, and ordered 87% of clearly different pairs rightly. Its charge transition levels missed 12 by 0.29 eV (15%), the screened hybrid's by 0.27 (14%), and both ordered only 55% rightly. HSE06 had the measured type of doping in 24 of 26 cases, and the site, shape or spin in 10 of 14, some of them measured on thicker crystals, and two hosts' ionisation energies missed by 3% on average. Before doubtful measurements were set aside those were 25 of 29, 10 of 15 and, for three hosts, 6%. No formation energy was checked against a measurement. In r²SCAN+rVV10, and mostly in Mo and W dichalcogenides, a cell about twice as large moved formation energies and levels by 0.02 eV on average (under 1% of the mean energy or gap), though a shallow carrier's can move by 0.2. In that functional VASP repeated 49 formation energies to 0.02 eV on average (0.7% of their mean size), and 99 levels to under 0.01 eV (0.3% of the gap). In 59 cases from across this kind, a search with three times the starts found an HSE06 state that was over 0.1 eV lower (4% of a typical gap) at 10 of 195 charges, by up to 0.85 eV, though at none in a Mo or W dichalcogenide.", "definitions": "A defect counts as named while its guests stay near their sites and no other atom leaves its own by most of a bond. Other defects of the same atoms, such as swaps, weren't searched in full. Charge transition levels are thermodynamic, between the lowest shapes and spins found at each charge, and include the weakly screened energy of charging a sheet in vacuum. Of the band gaps, only the screened hybrid's and G₀W₀'s have that energy too, so a level just beyond another method's edge (a negative depth) can be inside a free sheet's gap. The screened hybrid's depths can be a few tenths of an eV too large, as its gap is mostly wider than G₀W₀'s and lacks spin–orbit coupling. A substrate or a dielectric would narrow the gap, and make donors and acceptors shallower. A carrier spreads over the cell if its mean weight on the outer half of the atoms is over 60% of that on all. A charge that is only such a carrier isn't counted, and a method that doesn't hold a charge has no value for its levels. A defect that is positive at mid-gap acts as a donor, and one that is negative as an acceptor, while a neutral one may still be a deep trap. There two charges are given where a level lies within 0.1 eV, and a neutral defect's spread carrier counts as given up. The screening length is 2π times the in-plane polarisability. One-electron levels are Kohn–Sham eigenvalues above that method's valence band, aligned by the far atoms with no charge correction. They're among the ten bands on either side of the last filled one, less those that spread over the cell. Without spin or spin–orbit coupling each holds two electrons. HSE06's solid reservoirs have r²SCAN+rVV10's cells, which are scaled to its own minimum unless they hold layers, chains or molecules. In a limit that is rich in one of the host's elements, the monolayer sets the other's, and no further compound is considered. A method in which the monolayer is unstable against its elements has no such limits. Heights count from the bent sheet, and nearest atoms are in Å from the defect's middle, with z along the normal. Moments are Hirshfeld's. A small v is a vacancy.", "notes": ["HSE06 suits metals poorly, so its formation energies that rest on metallic Pt are less sure, though the levels don't rest on that. In HSE06, r²SCAN+rVV10 and rev-vdW-DF2 that metal has a cohesion of about 4.9, 6.1 and 5.9 eV an atom.", "O_S–v_S(-2) is counted, in r²SCAN+rVV10 and the runs that start from it, with a net spin of 2 μB and another shape. There: One O lies 0.46 Å inwards from a site of S, with 3 Pt at 2.12 (×2) and 2.16 Å. A site of S is empty, and around it Pt–Pt is 3.39, 3.42 and 3.54 Å, against 3.52 Å in the perfect sheet. The two sites are 3.52 Å apart, in one plane of atoms.", "O_S–v_S(-2) has another spin within 0.05 eV in HSE06, so its spin is undecided.", "O_S–v_S(-2) has opposed moments in HSE06, which favours them, so it may be a broken-symmetry stand-in for the true spin state. Its largest moment is 0.4 μB there, and 0.3 in r²SCAN+rVV10.", "O_S–v_S(-2) fits the model of its charge poorly, so its correction is less sure.", "In HSE06 the level to the charge +2 lies well inside the valence band, and isn't listed."], "host_values": {"lattice_constants_Å": {"HSE06": [3.525], "r²SCAN+rVV10": [3.524], "rev-vdW-DF2": [3.551]}, "bonds_in_HSE06_Å": {"Pt–S": [2.38]}, "band_gap_eV": {"HSE06": 2.69, "screened hybrid": 3.16, "r²SCAN+rVV10": 2.06, "rev-vdW-DF2": 1.76, "r²SCAN+rVV10 with spin–orbit coupling": 2.02, "G₀W₀ from r²SCAN, on HSE06's structure": 3.03}, "valence_band_from_the_vacuum_eV": {"HSE06": -7.02, "screened hybrid": -7.26, "r²SCAN+rVV10": -6.68, "rev-vdW-DF2": -6.56, "r²SCAN+rVV10 with spin–orbit coupling": -6.6}, "static_screening_length_in_r²SCAN+rVV10_Å": 37.1, "carriers_trapped_by_the_perfect_sheet": {"about": "In the same cells and methods, the sheet with no defect was searched for a pair of holes or of electrons that traps itself, from joined atoms and broken bonds, and in HSE06 for a single carrier, from a few distortions. A positive depth means that they are lower trapped than in the band, and a negative one that the state is metastable. No barrier to trapping was calculated, and none of this was checked against a measurement.", "states": [{"carriers": "an electron", "structure_in_HSE06": "No bond is made or broken. The largest moment is 0.37 μB, on Pt.", "transition": "(0/-1)", "below_the_conduction_band_eV": {"HSE06": -0.29, "screened hybrid": 0.0}}, {"carriers": "a hole", "structure_in_HSE06": "No bond is made or broken. The largest moment is 0.27 μB, on S.", "transition": "(+1/0)", "above_the_valence_band_eV": {"HSE06": -0.38}}]}, "formation_energy_eV_per_formula_unit": {"HSE06": -1.43, "r²SCAN+rVV10": -1.1, "rev-vdW-DF2": -0.99}}, "formation_energy_when_neutral_eV": {"from O₂ gas and α-S": {"HSE06": 2.45, "r²SCAN+rVV10": 2.1, "rev-vdW-DF2": 1.85}, "on the two limits": "They are lower bounds, since a guest's own compounds with the host's elements may form first, which can raise them by several eV.", "Pt-rich, with O from O₂ gas": {"HSE06": 1.02, "r²SCAN+rVV10": 1.0, "rev-vdW-DF2": 0.86}, "S-rich, with O from O₂ gas": {"HSE06": 2.45, "r²SCAN+rVV10": 2.1, "rev-vdW-DF2": 1.85}}, "energy_to_part_it_into_its_two_neutral_defects_eV": {"HSE06": -0.03, "r²SCAN+rVV10": -0.03, "rev-vdW-DF2": -0.03}, "charge_with_the_Fermi_level_at_mid_gap": {"HSE06": "0", "screened hybrid": "0", "r²SCAN+rVV10": "0", "rev-vdW-DF2": "0"}, "charges_stable_within_the_gap": {"HSE06": [1, 0, -1], "screened hybrid": [1, 0, -1]}, "charge_transition_levels": [{"transition": "(+1/0)", "from_the_vacuum_eV": {"HSE06": -6.45, "screened hybrid": -6.5, "r²SCAN+rVV10": -6.49, "rev-vdW-DF2": -6.5, "r²SCAN+rVV10 with spin–orbit coupling": -6.47}, "above_the_valence_band_eV": {"HSE06": 0.56, "screened hybrid": 0.77, "r²SCAN+rVV10": 0.19, "rev-vdW-DF2": 0.07, "r²SCAN+rVV10 with spin–orbit coupling": 0.12}, "below_the_conduction_band_eV": {"HSE06": 2.12, "screened hybrid": 2.39, "r²SCAN+rVV10": 1.87, "rev-vdW-DF2": 1.7, "r²SCAN+rVV10 with spin–orbit coupling": 1.89}}, {"transition": "(0/-1)", "from_the_vacuum_eV": {"HSE06": -4.96, "screened hybrid": -4.95, "r²SCAN+rVV10": -4.83, "rev-vdW-DF2": -4.83, "r²SCAN+rVV10 with spin–orbit coupling": -4.82}, "above_the_valence_band_eV": {"HSE06": 2.06, "screened hybrid": 2.32, "r²SCAN+rVV10": 1.85, "rev-vdW-DF2": 1.74, "r²SCAN+rVV10 with spin–orbit coupling": 1.78}, "below_the_conduction_band_eV": {"HSE06": 0.63, "screened hybrid": 0.84, "r²SCAN+rVV10": 0.22, "rev-vdW-DF2": 0.02, "r²SCAN+rVV10 with spin–orbit coupling": 0.24}}, {"transition": "(-1/-2)", "from_the_vacuum_eV": {"HSE06": -3.94, "screened hybrid": -3.92, "r²SCAN+rVV10": -3.87, "rev-vdW-DF2": -3.91, "r²SCAN+rVV10 with spin–orbit coupling": -3.82}, "above_the_valence_band_eV": {"HSE06": 3.08, "screened hybrid": 3.34, "r²SCAN+rVV10": 2.81, "rev-vdW-DF2": 2.66, "r²SCAN+rVV10 with spin–orbit coupling": 2.77}, "below_the_conduction_band_eV": {"HSE06": -0.39, "screened hybrid": -0.18, "r²SCAN+rVV10": -0.75, "rev-vdW-DF2": -0.9, "r²SCAN+rVV10 with spin–orbit coupling": -0.76}, "notes_on_the_results": {"caution": ["In HSE06 and the screened hybrid the perfect sheet's own level for trapped electrons is deeper than this one or within 0.2 eV of it, so in this step the defect holds them little better, if at all. At the charge -2, r²SCAN+rVV10 has another shape or spin than HSE06, and rev-vdW-DF2 starts from that."]}}], "agreement_of_the_methods": "HSE06, r²SCAN+rVV10 and rev-vdW-DF2 agree on the sign of the formation energy from the elements, and span 0.60 eV, or 24% of the largest. HSE06, screened hybrid, r²SCAN+rVV10 and rev-vdW-DF2 agree on its charge at mid-gap. From the vacuum, the 4 functionals' (+1/0) levels span 0.05 eV, or 2% of HSE06's gap. From the vacuum, the 4 functionals' (0/-1) levels span 0.13 eV, or 5% of HSE06's gap. From the vacuum, the 4 functionals' (-1/-2) levels span 0.07 eV, or 3% of HSE06's gap.", "states": [{"charge": 1, "method": "HSE06", "net_spin_μB": 1, "structure": "One O lies 0.46 Å inwards from a site of S, with 3 Pt at 2.12 (×2) and 2.14 Å. A site of S is empty, and around it Pt–Pt is 3.43, 3.45 and 3.58 Å, against 3.53 Å in the perfect sheet. The two sites are 3.52 Å apart, in one plane of atoms.", "largest_moments_μB": ["S 0.14", "S 0.13", "Pt 0.12", "Pt 0.11", "S 0.10", "Pt 0.09"], "Bader_charges_e": ["O -0.89"], "one_electron_levels_in_the_gap_eV": {"HSE06": ["0.48: up, filled, 63% on S, 35% on Pt", "1.85: up, empty, 51% on S, 48% on Pt", "1.96: up, empty, 50% on S, 48% on Pt", "2.69: up, empty, 53% on S, 42% on Pt, 5% on O", "1.12: down, empty, 58% on S, 40% on Pt", "2.23: down, empty, 52% on S, 47% on Pt", "2.35: down, empty, 53% on S, 46% on Pt"], "r²SCAN+rVV10 with spin–orbit coupling": ["0.26: filled", "0.52: empty", "1.21: empty", "1.43 (×2): empty", "1.64: empty", "1.97 (×2): empty"]}, "charge_correction_eV": 0.76, "nearest_atoms": ["O 0.88 -1.52 0.67", "Pt -0.78 -0.55 -0.19", "Pt 2.58 -0.56 -0.16", "Pt 0.88 -3.50 -0.15", "Pt -2.60 2.53 -0.06", "Pt 0.83 2.50 -0.13", "S -0.92 -2.54 -1.35", "S 0.88 0.52 -1.42", "S 2.67 -2.57 -1.39", "S -2.57 0.49 -1.22", "S -0.90 3.56 -1.30", "S 2.52 1.44 1.14", "S -2.51 -1.50 1.15", "S 4.31 -1.54 1.14", "S 2.60 -4.51 1.13", "S 0.84 4.50 1.17", "S -4.32 1.52 1.22", "S -0.84 -4.52 1.16", "S -2.61 4.54 1.19"]}, {"charge": 0, "method": "HSE06", "net_spin_μB": 0, "structure": "One O lies 0.46 Å inwards from a site of S, with 3 Pt at 2.11 and 2.13 (×2) Å. A site of S is empty, and around it Pt–Pt is 3.35, 3.38 and 3.50 Å, against 3.53 Å in the perfect sheet. The two sites are 3.53 Å apart, in one plane of atoms. The sheet bends by 0.1 Å across the cell.", "Bader_charges_e": ["O -0.90"], "one_electron_levels_in_the_gap_eV": {"HSE06": ["0.77: filled, 60% on S, 38% on Pt", "2.20: empty, 51% on S, 48% on Pt", "2.30: empty, 51% on S, 48% on Pt"], "r²SCAN+rVV10 with spin–orbit coupling": ["0.09 (×2): filled", "0.51 (×2): filled", "1.51 (×2): empty", "1.71 (×2): empty"]}, "nearest_atoms": ["O 0.88 -1.52 0.66", "Pt 2.56 -0.56 -0.18", "Pt 0.88 -3.49 -0.15", "Pt -0.80 -0.51 -0.22", "Pt -2.57 2.51 -0.10", "Pt 0.79 2.48 -0.17", "S -0.91 -2.56 -1.37", "S 0.87 0.52 -1.45", "S 2.67 -2.58 -1.41", "S -2.58 0.50 -1.26", "S -0.90 3.56 -1.34", "S 2.49 1.42 1.12", "S -2.52 -1.48 1.13", "S 0.82 4.48 1.15", "S -4.31 1.51 1.20", "S -0.84 -4.50 1.16", "S 4.31 -1.55 1.12", "S 2.61 -4.51 1.13", "S -2.60 4.53 1.17"]}, {"charge": -1, "method": "HSE06", "net_spin_μB": 1, "structure": "One O lies 0.47 Å inwards from a site of S, with 3 Pt at 2.11 (×2) and 2.13 Å. A site of S is empty, and around it Pt–Pt is 3.42, 3.44 and 3.59 Å, against 3.53 Å in the perfect sheet. The two sites are 3.52 Å apart, in one plane of atoms.", "largest_moments_μB": ["Pt 0.39", "Pt 0.36", "S 0.32", "S 0.31", "Pt -0.27", "S -0.24"], "Bader_charges_e": ["O -0.91"], "one_electron_levels_in_the_gap_eV": {"HSE06": ["0.06: up, filled, 66% on S, 29% on Pt, 5% on O", "0.11 (×2): up, filled, 66% on S, 31% on Pt", "0.55: up, filled, 63% on S, 35% on Pt", "1.17: up, filled, 54% on S, 46% on Pt", "2.47: up, empty, 52% on S, 48% on Pt", "0.08: down, filled, 67% on S, 28% on Pt", "0.14 (×2): down, filled, 63% on S, 32% on Pt, 5% on O", "0.89: down, filled, 59% on S, 40% on Pt", "2.37: down, empty, 51% on S, 48% on Pt", "2.65: down, empty, 51% on S, 47% on Pt"], "r²SCAN+rVV10 with spin–orbit coupling": ["0.07 (×2): filled", "0.14 (×2): filled", "0.27 (×2): filled", "0.56: filled", "0.77: filled", "1.23: filled", "1.72: empty", "1.78: empty", "1.93: empty"]}, "charge_correction_eV": 0.8, "nearest_atoms": ["O 0.89 -1.54 0.65", "Pt 2.56 -0.55 -0.17", "Pt 0.88 -3.49 -0.16", "Pt -0.78 -0.53 -0.19", "Pt -2.60 2.56 -0.05", "Pt 0.82 2.52 -0.13", "S 2.66 -2.56 -1.41", "S 0.87 0.55 -1.39", "S -0.91 -2.68 -1.45", "S -2.55 0.53 -1.20", "S -0.91 3.57 -1.28", "S 2.52 1.44 1.13", "S -2.52 -1.50 1.12", "S -0.84 -4.49 1.15", "S 0.83 4.53 1.17", "S 2.62 -4.48 1.14", "S 4.32 -1.54 1.13", "S -4.34 1.55 1.19", "S -2.65 4.58 1.16"], "next_states_found": [{"higher_by_eV": {"HSE06": 0.32}, "net_spin_μB": 3, "structure": "One O lies 0.46 Å inwards and 0.05 Å sideways from a site of S, with 3 Pt at 2.12 Å. A site of S is empty, and around it Pt–Pt is 3.50 (×2) and 3.63 Å, against 3.53 Å in the perfect sheet. The two sites are 3.52 Å apart, in one plane of atoms."}]}, {"charge": -2, "method": "HSE06", "net_spin_μB": 0, "structure": "One O lies 0.45 Å inwards and 0.06 Å sideways from a site of S, with 3 Pt at 2.11 (×2) and 2.15 Å. A site of S is empty, and around it Pt–Pt is 3.40, 3.46 and 3.54 Å, against 3.53 Å in the perfect sheet. The two sites are 3.53 Å apart, in one plane of atoms. Of the host's atoms, these have drawn apart: Pt–S from 2.38 to 3.01 Å.", "largest_moments_μB": ["Pt -0.41", "Pt 0.37", "S 0.30", "S -0.30"], "Bader_charges_e": ["O -0.91"], "one_electron_levels_in_the_gap_eV": {"HSE06": ["0.20: up, filled, 63% on S, 28% on Pt, 9% on O", "0.27: up, filled, 62% on S, 35% on Pt", "0.31: up, filled, 59% on S, 41% on Pt", "0.85: up, filled, 63% on S, 36% on Pt", "1.37: up, filled, 59% on S, 41% on Pt", "2.58: up, empty, 51% on S, 48% on Pt", "0.18: down, filled, 65% on S, 27% on Pt, 7% on O", "0.27: down, filled, 58% on S, 40% on Pt", "0.34: down, filled, 62% on S, 38% on Pt", "0.84: down, filled, 62% on S, 37% on Pt", "1.35: down, filled, 59% on S, 41% on Pt", "2.54: down, empty, 52% on S, 48% on Pt"], "r²SCAN+rVV10 with spin–orbit coupling": ["0.08 (×2): filled", "0.11 (×2): filled", "0.20 (×2): filled", "0.25 (×2): filled", "0.42 (×2): filled", "0.66: filled", "1.06: filled", "1.29: filled", "1.45: filled", "1.88: empty"]}, "charge_correction_eV": 3.16, "nearest_atoms": ["O 0.90 -1.55 0.69", "Pt 0.88 -3.49 -0.14", "Pt 2.56 -0.55 -0.14", "Pt -0.79 -0.54 -0.17", "Pt -2.56 2.52 0.01", "Pt 0.84 2.52 -0.11", "S 2.65 -2.56 -1.39", "S 0.86 0.54 -1.36", "S -0.92 -2.68 -1.42", "S -2.55 0.54 -1.16", "S -0.91 3.54 -1.24", "S 2.54 1.45 1.14", "S -2.54 -1.49 1.14", "S 2.62 -4.46 1.17", "S -0.85 -4.48 1.18", "S 0.83 4.53 1.16", "S 4.33 -1.54 1.14", "S -4.37 1.59 1.15", "S -2.69 4.57 1.11"], "next_states_found": [{"higher_by_eV": {"HSE06": 0.05}, "net_spin_μB": 2, "structure": "One O lies 0.46 Å inwards from a site of S, with 3 Pt at 2.11 (×2) and 2.15 Å. A site of S is empty, and around it Pt–Pt is 3.40, 3.43 and 3.55 Å, against 3.53 Å in the perfect sheet. The two sites are 3.52 Å apart, in one plane of atoms."}]}], "lowest_neutral_shapes_of_the_search": [{"method": "r²SCAN+rVV10, roughly, in the small cell", "above_the_lowest_eV": 0.0, "net_spin_μB": 0, "structure": "One O lies 0.44 Å inwards from a site of S, with 3 Pt at 2.13 and 2.16 (×2) Å. A site of S is empty, and around it Pt–Pt is 3.38 (×2) and 3.52 Å, against 3.52 Å in the perfect sheet. The two sites are 3.53 Å apart, in one plane of atoms."}, {"method": "r²SCAN+rVV10, roughly, in the small cell", "above_the_lowest_eV": 1.83, "net_spin_μB": 0, "structure": "One S lies 0.21 Å outwards and 1.25 Å sideways from a site of S, with 1 O at 1.58 Å and 2 Pt at 2.33 and 2.40 Å. From it, that site's other neighbours are 1 Pt at 3.60 Å. One O lies 0.50 Å beyond the sheet's outer plane of atoms, with 1 S at 1.58 Å and 1 Pt at 2.16 Å. A site of S is empty, and around it Pt–Pt is 3.21, 3.53 and 3.81 Å, against 3.52 Å in the perfect sheet. A site of S is empty, and around it Pt–Pt is 3.12, 3.18 and 3.28 Å, against 3.52 Å in the perfect sheet. Of the host's atoms, these have drawn together: Pt–Pt from 3.52 to 3.12 Å."}], "run_times": ["r²SCAN+rVV10 single point in our DFT code (36 atoms): 13 s on 4 vCPUs (AMD EPYC).", "r²SCAN+rVV10 rough relaxations of the search, up to eight in turn, in our DFT code, 19 runs (35 atoms): 34 to 998 s each on 4 vCPUs (AMD EPYC 9755).", "relaxations with a learned potential, and not DFT (35 atoms): 2 s on one shared H100.", "r²SCAN+rVV10 single point in our DFT code, 7 runs (74 to 75 atoms): 23 to 136 s each on 16 vCPUs (AMD EPYC, AMD EPYC 9755).", "r²SCAN+rVV10 relaxation in our DFT code, 8 runs (74 atoms): 81 to 199 s each on 16 vCPUs (AMD EPYC 9755).", "HSE06 single point in our DFT code (75 atoms): 15 s on one H200.", "HSE06 relaxation in our DFT code, 11 runs (74 atoms): 11 to 24 s each on one H100.", "HSE06 search for a lower electronic state in our DFT code, 6 runs (74 atoms): 26 to 46 s each on one H100.", "r²SCAN+rVV10 search for a lower electronic state in our DFT code, 6 runs (74 atoms): 235 to 1,029 s each on 16 vCPUs (AMD EPYC 9755, Intel Xeon Platinum 8375C).", "screened hybrid single point in our DFT code (75 atoms): 20 s on one H200.", "screened hybrid single point with a search for a lower electronic state in our DFT code, 5 runs (74 atoms): 29 to 76 s each on one H100.", "rev-vdW-DF2 single point in our DFT code (75 atoms): 38 s on 16 vCPUs (AMD EPYC).", "rev-vdW-DF2 relaxation with a search for a lower electronic state in our DFT code, 5 runs (74 atoms): 82 to 315 s each on 16 vCPUs (AMD EPYC 9755).", "r²SCAN+rVV10 spin–orbit single point in our DFT code (75 atoms): 12 s on one H200.", "r²SCAN+rVV10 spin–orbit single point with a search for a lower electronic state in our DFT code, 5 runs (74 atoms): 14 to 28 s each on one H100."]}